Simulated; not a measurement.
{"formula": "Ag2CrO4", "space_group": "Pnma", "property": "each d shell's own U and V, and the gap and moments with them", "method": {"name": "linear response for U and V in r²SCAN, starting from the crystal as relaxed in r²SCAN", "program": "dft", "settings": {"element": "Cr"}, "run_in": "r²SCAN+U+V", "as_run": ["The DFT code calculated U and V by linear response in r²SCAN, without spin and with no atom moved, and repeated that until they were self-consistent."], "by_quantity": ["band gap: r²SCAN with its own U and V"], "in_general": "U, the repulsion within a d shell, and V, that with the ligands' p shells, come from their occupations' response to shifted levels, self-consistently in r²SCAN, on the ground state's structure and magnetic order. A U belongs to its functional and orbitals, here the 2+ ions'. Gaps missed measured ones by 0.4 eV on average in chlorides, bromides and chalcogenides, and 1 in oxides. MnF₂'s is over 3 eV too narrow. The DFT code calculates the states, their responses and each U and V. Our own scripts take means, gaps and orbitals' shares from its outputs, and the middle of any V that it gives only as a range.", "caveats": ["U and V are calculated, but the orbitals on which they act were chosen here partly for giving gaps nearer to some measured ones, perhaps including this crystal's."]}, "notes": ["The DFT code calculated U and V by linear response in r²SCAN, without spin and with no atom moved, and repeated that until they were self-consistent."], "structure": {"cell": {"a": 10.028, "b": 6.942, "c": 5.51}, "sites": [["Ag", "4a", 0, 0, 0], ["Ag", "4c", 0.1355, 0.25, 0.5086], ["Cr", "4c", 0.3176, 0.25, 0.0223], ["O", "4c", 0.1534, 0.25, 0.0782], ["O", "4c", 0.3496, 0.25, 0.729], ["O", "8d", 0.1152, 0.5566, 0.6482]], "relaxed_in": "r²SCAN", "starting_structure": "a measured one from the Crystallography Open Database"}, "values": {"mean_U_by_linear_response_in_r²SCAN_in_eV": 7.8, "mean_V_to_the_ligands_by_linear_response_in_r²SCAN_in_eV": 1.75, "band_gap_by_r²SCAN+U+V_in_eV": 2.13, "band_gap_by_r²SCAN+U_with_its_own_U_and_no_V_in_eV": 1.59, "largest_moment_of_an_atom_by_r²SCAN+U+V_in_μB": 0}, "notes_on_the_results": {"notes": ["U: Cr 7.80 eV. V: Cr–O 1.75 eV at 1.65 to 1.68 Å.", "The d shell is full on Ag1 and Ag2, which get no U, since a full shell barely responds.", "Raising the d levels of one Cr atom drives electrons out of its shell at 0.545 per eV with the potential held, and at 0.116 once the other electrons have responded. U is roughly the difference of those two rates' reciprocals.", "Occupations of the natural d orbitals, out of 1: Cr, 4.06 electrons, 0.43 × 3, 0.38 × 2 of each spin.", "Band gap: U and V give 2.13 eV, the same U alone gives 1.59 eV, and plain r²SCAN gives 1.49 eV.", "Within 0.3 eV of the k-mesh's band edges, the valence band is 58% Ag d, 36% O p and 3% Cr d, and the conduction band 49% Cr d, 20% O p and 29% other orbitals. Here d is counted on the 2+ ions' orbitals, and the other orbitals are all the rest, such as s bands and the other cations' empty shells."]}, "run_times": {"this_calculation": ["r²SCAN+U+V self-consistent Hubbard parameters by DFPT with ground states and bands (28 atoms, 2×2×2 k-mesh, 2-point q-mesh): 20 min on 32 vCPUs (Intel Xeon)."]}}